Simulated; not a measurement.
{"formula": "Cu3Ta7O19", "space_group": "P6_3/m", "property": "core-level shift in X-ray photoemission", "of": {"line": "Cu 2p", "reference": "copper, in space group 225"}, "method": {"name": "r²SCAN without spin–orbit coupling, with a core electron taken out of one atom in a supercell of 174 atoms, and the valence electrons relaxed (ΔSCF). Our own script subtracts the reference crystal's result", "program": "VASP 6.6.1, with our DFT code and pydefect 0.10.1 for a charged supercell's images", "known_error": "In our tests on 16 lines of oxides with a gap, 11 shifts were 0.4 to 1.5 eV above the measured ones, by 1.1 on average, and the others, which were Ti's and those of the narrow-gap Bi₂O₂Se, were up to 0.8 below them."}, "notes": ["The hole leaves the supercell charged. The screening part includes a correction of +0.22 eV for its periodic images, with the electrons' permittivity of 5.9 to 6.3 that our DFT code gives in r²SCAN.", "Counted from the valence band's top, as the known error's measurements of such crystals are too, a shift tells as much of that top as of the atom's charge. Counted from the Fermi level, as most spectra are, the line would lie higher by up to that top's real distance from the conduction band. The top is r²SCAN's, whose error differs between kinds of state, so a small shift between two crystals with unlike tops may be the functional's.", "A positive shift is a higher binding energy than the reference's. The initial-state part is from the level's depth in the ground state, and the screening part is positive where the hole is screened less well than in the reference. Satellites, vibrations and surfaces are left out.", "The level's depth is from the crystal's own cell, and the screening part from two runs of the supercell with the same settings, with the hole and without. There the hole's atom is a species of its own, and the others may have softer PAW files.", "The reference was calculated at its measured structure.", "The remaining notes are on the crystal's structure and ground state.", "r²SCAN binds monovalent Cu in oxides too weakly against divalent Cu and the metal, by about 0.1 eV for each Cu atom in our test against measurement. So it makes Cu₂O unstable against CuO and Cu, though the real one is stable.", "r²SCAN puts Cu's and Ag's filled d levels too high, so such a compound's gap is typically 0.8 to 1.5 eV too narrow, and can close."], "structure": {"cell": {"a": 6.229, "c": 20.213}, "sites": [["Cu", "6g", 0.5, 0, 0], ["Ta", "2b", 0, 0, 0], ["Ta", "12i", 0.0295, 0.3354, 0.1566], ["O", "4e", 0, 0, 0.1623], ["O", "4f", "1/3", "2/3", 0.1376], ["O", "6h", 0.0749, 0.362, 0.25], ["O", "12i", 0.029, 0.2773, 0.0563], ["O", "12i", 0.0855, 0.4196, 0.6543]], "relaxed_in": "r²SCAN", "starting_structure": "a calculated one from the Materials Project"}, "values": {"binding_energy_from_the_valence_band_top_eV": 932.08, "binding_energy_shift_eV": -0.62, "initial_state_part_eV": -2.04, "screening_part_eV": 1.42, "counted_from": "the valence band's top", "reference_counted_from": "the Fermi level"}, "ground_state": {"method": "r²SCAN", "program": "our DFT code", "energy_above_hull_meV_per_atom": 20, "magnetic_order": "none"}, "run_times": {"this_property": ["Our DFT code, r²SCAN DFPT permittivity and Born charges with their ground state (58 atoms, 50 k-points, further k-points of its own for the field's response): 2.8 min on 16 vCPUs (AMD EPYC).", "pydefect, image-charge correction: 2 s on 4 vCPUs (AMD EPYC).", "Its runs, timed or not, include those on its reference."]}}